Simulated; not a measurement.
{"formula": "HfTaNb2C4", "space_group": "P2/m", "property": "optical response and colour of a metal", "method": {"name": "r²SCAN", "program": "dft", "known_error": "In our tests on 21 metals, its reflectance near 633 nm missed the measured one by 4 percentage points in the median, but by 19 to 28 in copper, TiN and AuAl₂, and in an earlier test by 38 in VN."}, "notes": ["The spectrum is that of independent particles, without local fields or spin–orbit coupling. The free electrons' damping isn't calculated, but taken as 0.1 eV. The transitions between bands are smeared by 0.1 eV, and their lifetimes, which would smooth peaks and dips, are left out.", "A reflectance is a flat surface's at normal incidence, and the colour is that of its mirror reflection in daylight. They and ε are means over polarisations. The film is free-standing and has that mean ε, and the sunlight is AM1.5G. The sphere is far smaller than the wavelength, and a value for a range is a mean over photon energy. The dip is the lowest clear local minimum from 390 to 750 nm, and its place is only rough.", "The lowest plasmon is taken as the first energy at which ε₁ rises through zero with an ε₂ under 2, or under 5 if that zero is sharp. The strongest peak of energy loss can lie far higher. Over 8 eV ε₁ often grazes zero, so the plasmon can be many eV wide, and another zero could have counted. Its energy hasn't been tested against measurement."], "structure": {"cell": {"a": 5.524, "b": 3.188, "c": 5.529, "beta": 109.35}, "sites": [["Hf", "1a", 0, 0, 0], ["Ta", "1e", 0.5, 0.5, 0], ["Nb", "1f", 0, 0.5, 0.5], ["Nb", "1g", 0.5, 0, 0.5], ["C", "2m", 0.2549, 0, 0.7512], ["C", "2n", 0.2554, 0.5, 0.2523]], "relaxed_in": "r²SCAN", "starting_structure": "a calculated one from the Alexandria database"}, "values": {"unscreened_plasma_energy_of_free_electrons_eV": 5.97, "least_unscreened_plasma_energy_over_polarisations_eV": 5.69, "polarisation_of_plasmon_and_onset": "none, as they are those of the mean ε", "lowest_plasmon_eV": 22.68, "interband_onset_eV": null, "reflectance_percent": {"450 nm": 31, "550 nm": 35, "633 nm": 48, "650 nm": 50}, "permittivity_at_633_nm": {"ε1": -2.6, "ε2": 8.7}, "dip_in_reflectance": {"wavelength_nm": 470, "reflectance_percent": 31}, "interband_ε2": {"0.5 eV": 61, "0.75 eV": 25, "1 eV": 15, "1.25 eV": 12, "1.5 eV": 11, "2 eV": 8.0, "3 eV": 8.0, "5 eV": 13}, "plasmonic_quality_−ε1/ε2_at_633_nm": 0.3, "colour_CIELAB": {"L*": 67, "a*": 8, "b*": 8, "C*": 12}, "sunlight_absorbed_by_an_opaque_piece_percent": 41, "daylight_through_a_10_nm_film_percent": 48, "width_of_hyperbolic_range_eV": 0.0, "absorption_of_a_small_sphere_in_water_um2_per_um3": {"400 to 700 nm": 20, "700 to 1350 nm": 7.3}, "mean_interband_ε2_from_800_to_2500_nm": 21}, "ground_state": {"method": "r²SCAN", "program": "dft", "energy_above_hull_meV_per_atom": 10, "magnetic_order": "none"}, "notes_on_the_results": {"notes": ["The free electrons' plasma energy is 5.97 eV (6.1 along a, 6.1 along b and 5.7 perpendicular to the ab plane). The mean ε₁ first rises through zero at 2.16 eV, but with an ε₂ of 7.9 that is too damped to count as a plasmon. The lowest zero that is sharp, or has little loss, is the plasmon at 22.68 eV.", "Up to 8 eV, the mean ε₂ of the transitions between bands has a local peak of 16 at 4.6 eV. It is already over 1 at 0.3 eV, the lowest energy that is looked at, so no onset is given. A clear window, in which it stays under 1 just above the plasmon, is looked for only where the plasmon lies under 5 eV.", "At 633 nm, depending on the polarisation, the reflectance runs from 44 to 49%, a contrast of 5 points.", "Between 0.5 and 5 eV, a small sphere of it in water absorbs with its most prominent peak at 2.09 eV, where its cross-section for each volume is 25 μm² per μm³ and ε is −1.6 + 7.9i for the polarisation that absorbs most. By 5 eV that cross-section has risen further, to 37. The sphere's plasmon needs ε₁ near −3.5 and a small ε₂.", "From 4.95 eV to 5.52 eV, ε₁ is negative for one polarisation and positive for another, and that is the widest of several such stretches. But to count as hyperbolic it has to be larger in size than ε₂ in both, and no such range is 0.05 eV wide. Within that stretch it comes nearest at 5.29 eV, where ε is −0.35 + 12i at 4° from c and 0.35 + 12i nearly perpendicular to the bc plane."]}, "run_times": {"this_property": ["r²SCAN single point with independent-particle optics (8 atoms, 686 k-points, 94 bands, k·p interpolation between the k-points): 5.0 min on 4 vCPUs (Intel Xeon)."]}}